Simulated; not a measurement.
{"formula": "C10H19NO", "space_group": "P2_1", "property": "spin–orbit splittings at the band edges", "method": {"name": "r²SCAN with spin–orbit coupling", "program": "dft", "known_error": "In our tests on 11 semiconductors with no atom heavier than tellurium, r²SCAN's split-off energies were typically 5% under the measured ones (in Carrier and Wei, arXiv:cond-mat/0403409), while its gaps are usually too narrow, and its spin splittings have had only one test against measurement (Sakano et al., arXiv:1205.3005)."}, "notes": ["The bands, and so the gap, were made self-consistent with spin–orbit coupling, with no atom moved.", "The remaining notes are on the crystal's structure and ground state.", "In a crystal of molecules, the gap in r²SCAN+rVV10 was typically 35 to 45% narrower than by G₀W₀ in our tests."], "values": {"r²SCAN_gap_without_the_coupling_eV": 5.23, "r²SCAN_gap_with_the_coupling_eV": 5.23, "valence_top_at": "Γ", "conduction_bottom_at": "Γ", "valence_spin_splitting_meV": 0, "valence_spin_splitting_coefficient_α_eV_Å": "under 0.05", "conduction_spin_splitting_meV": 0, "conduction_spin_splitting_coefficient_α_eV_Å": "under 0.05"}, "structure": {"cell": {"a": 5.01, "b": 8.633, "c": 10.852, "beta": 98.52}, "sites": [["C", "2a", 0.0208, 0, 0.2575], ["C", "2a", 0.101, 0.8017, 0.4458], ["C", "2a", 0.1275, 0.5552, 0.314], ["C", "2a", 0.1685, 0.0134, 0.1438], ["C", "2a", 0.19, 0.8617, 0.0704], ["C", "2a", 0.2008, 0.9425, 0.3772], ["C", "2a", 0.2448, 0.6477, 0.4294], ["C", "2a", 0.2873, 0.7326, 0.1605], ["C", "2a", 0.2897, 0.4098, 0.2963], ["C", "2a", 0.3732, 0.8806, 0.9717], ["H", "2a", 0.0143, 0.3321, 0.9744], ["H", "2a", 0.0781, 0.0214, 0.6745], ["H", "2a", 0.059, 0.6145, 0.7243], ["H", "2a", 0.1036, 0.1897, 0.8239], ["H", "2a", 0.1173, 0.287, 0.5819], ["H", "2a", 0.0663, 0.0975, 0.0774], ["H", "2a", 0.156, 0.4251, 0.7648], ["H", "2a", 0.1305, 0.8271, 0.5456], ["H", "2a", 0.1965, 0.3449, 0.2147], ["H", "2a", 0.2296, 0.0394, 0.4426], ["H", "2a", 0.2354, 0.5733, 0.5103], ["H", "2a", 0.2991, 0.9717, 0.906], ["H", "2a", 0.2994, 0.3348, 0.3779], ["H", "2a", 0.3882, 0.7731, 0.92], ["H", "2a", 0.3727, 0.0584, 0.1735], ["H", "2a", 0.4029, 0.9165, 0.3558], ["H", "2a", 0.459, 0.6697, 0.4266], ["H", "2a", 0.4236, 0.4129, 0.985], ["H", "2a", 0.4945, 0.44, 0.2829], ["O", "2a", 0.4698, 0.2082, 0.804], ["N", "2a", 0.0893, 0.6533, 0.2028]], "relaxed_in": "r²SCAN+rVV10", "starting_structure": "a measured one from the Crystallography Open Database"}, "ground_state": {"method": "r²SCAN+rVV10", "program": "dft", "energy_above_hull_meV_per_atom": 74, "magnetic_order": "none"}, "notes_on_the_results": {"notes": ["Without the coupling, neither edge is a threefold level that lies clear of the other bands, so no split-off energy is given.", "Spins at the valence edge: the band's two branches lie within 1 meV of each other. Near Γ they have no splitting that is linear in k, or one with a coefficient under 0.05 eV Å. The fit gives about 0.009, which is too small to be resolved here.", "Spins at the conduction edge: the band's two branches lie within 1 meV of each other. Near Γ they have no splitting that is linear in k, or one with a coefficient under 0.05 eV Å.", "The remaining notes are on the crystal's structure and ground state.", "Its volume ends 9% smaller than in the measured structure from which it began. The calculation leaves out thermal and zero-point expansion."]}, "run_times": {"this_property": ["r²SCAN single point, 2 runs (62 atoms): 9 s (24 k-points) and 19 s (90 k-points) on 16 vCPUs (AMD EPYC).", "r²SCAN single point with band energies, 2 runs (62 atoms, 24 k-points): 12 s (bands at 12 k-points) and 27 s (bands at 62 k-points) on 16 vCPUs (AMD EPYC).", "r²SCAN+SOC single point with band energies (62 atoms, 24 k-points, with a search for the band edges over many further k-points): 94 s on 16 vCPUs (AMD EPYC).", "Together these used 43 vCPU-minutes."]}}